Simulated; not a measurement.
{"formula": "TlPO3", "space_group": "P2_1/c", "property": "lattice thermal conductivity", "of": {"temperature_K": 300}, "method": {"name": "the phonons' Boltzmann equation by relaxation times, with three-phonon and isotope scattering, and wave-like tunnelling between branches, on forces from r²SCAN", "program": "The DFT code and phono3py 4.13, with our own scripts for the force constants", "known_error": "In our tests near 300 K, some in PBEsol, crystals that were too anharmonic for this method or had imaginary modes came out at 0.3 to 4 times the measured value."}, "notes": ["The crystal is taken as perfectly ordered, and any mixing of its elements on one kind of site, as in a solid solution, would usually lower the conductivity, and greatly if their masses differ widely.", "The vibrations are calculated without spin–orbit coupling, which can shift them with such heavy atoms.", "The remaining notes are on the crystal's structure and ground state.", "The gap in r²SCAN is typically 20 to 30% too narrow, by our tests.", "With spin–orbit coupling a gap in r²SCAN is usually too narrow, so it needn't be nearer the real one than the gap without."], "caution": "Some of these results are doubtful; see the notes after them.", "values": {"conductivity_W_per_m_K": null}, "structure": {"cell": {"a": 6.299, "b": 4.273, "c": 13.092, "beta": 111.49}, "sites": [["Tl", "4e", 0.1861, 0.1615, 0.4103], ["P", "4e", 0.3585, 0.5068, 0.6819], ["O", "4e", 0.1457, 0.139, 0.1852], ["O", "4e", 0.3612, 0.6555, 0.5796], ["O", "4e", 0.4362, 0.7446, 0.282]], "relaxed_in": "r²SCAN", "starting_structure": "a calculated one from the Open Quantum Materials Database"}, "ground_state": {"method": "r²SCAN", "program": "dft", "energy_above_hull_meV_per_atom": 0, "magnetic_order": "none"}, "notes_on_the_results": {"notes": ["The conductivity isn't settled, since the fitted force constants give an imaginary phonon, of 2i cm⁻¹, which may be the fit's error or a real instability.", "With the imaginary modes simply left out, phono3py gives 1.4 W/(m K) at 300 K, as a mean over directions, with principal values from 0.45 to 3.1. That is by relaxation times and tunnelling, and without four-phonon scattering. It may be far off, and counts as no value. In our test in DFT, five real crystals with modes of up to 110i cm⁻¹ came out at 0.3 to 1.9 times their measured conductivities.", "In its harmonic spectrum, by frozen waves, a mode at Γ or on the zone's boundary is too soft, beside the calculation's noise, to be sure of its frequency or that it's real."]}, "run_times": {"this_property": ["Drawing of randomly displaced supercells: 2 s on 4 vCPUs (AMD EPYC).", "r²SCAN single point, 50 runs: from 6 s (80 atoms, 3 k-points) to 36 s (60 atoms, 12 k-points) on 16 vCPUs (AMD EPYC), summing to 9.4 min.", "r²SCAN single point, 24 runs: from 14 s (60 atoms, 3 k-points) to 23 s (80 atoms, 2 k-points) on 4 vCPUs (AMD EPYC), summing to 8.0 min.", "r²SCAN DFPT permittivity and Born charges with their ground state (20 atoms, 36 k-points, further k-points of its own for the field's response): 19 s on 16 vCPUs (AMD EPYC).", "phono3py and FourPhonon, phonon Boltzmann transport with three-phonon scattering and randomly sampled four-phonon processes, after a fit of force constants to given forces, unfinished (20 atoms, 351 three-phonon q-points): 2.6 min on 16 vCPUs (AMD EPYC).", "phono3py, phonon Boltzmann transport by relaxation times with three-phonon scattering, after a fit of force constants to given forces (20 atoms, 351 q-points): 3.7 min on 16 vCPUs (AMD EPYC).", "Together these used 4.8 vCPU-hours."]}}